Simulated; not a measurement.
{"conductor": "NiSi (MnP type)", "space_group": "Pnma", "boundary": "(111) twin boundary", "disorientation_deg": 83, "guest": "P in place of Si", "series": ["The resistance that guests add to the (111) twin boundary of NiSi (MnP type)", "The resistance that P adds to conductors' grain boundaries"], "method": "Landauer transmission at zero bias between two semi-infinite perfect crystals, from plane-wave PAW DFT in our DFT code, in r²SCAN, PBEsol and LAK (the meta-GGA of Lebeda, Aschebrock and Kümmel), all on one structure. The junction's potential comes from a slab of 160 atoms, with about 15 Å or more of each crystal, k-points that span 38 Å or more, a Gaussian smearing of 0.1 eV and no search for lower electronic states. Each crystal's potential comes from a bulk run of its own. The plane waves fade out smoothly around 480 eV in r²SCAN, 360 eV in PBEsol and 570 eV in LAK. The conductance per area, G, is averaged over the electrons' energies at 300 K, with the atoms at rest, and is summed over 730 inequivalent k-points in r²SCAN, which the program refined. With G₁ and G₂ the perfect crystals' ballistic conductances, the specific resistance is 1/G − (1/G₁ + 1/G₂)/2, a formula that takes the arriving electrons' directions to be randomised. 1 fΩ m² is 10⁻¹⁵ Ω m². Those sizes and methods are of the cell with 2.63 guests per nm². The clean boundary has the same cutoffs, in its own repeat.", "structure_found_by": "The clean boundary is flat, ordered and at 0 K. 1,863 trials on interatomic potentials, ranked by the learned potential PET-MAD, proposed its forms, at the crystal's own composition. r²SCAN relaxed the best in a periodic bicrystal, whose boundaries are about 13 Å apart, and this is the lowest that ended soundly, or the simplest that ties with it. It was then set between two perfect crystals at r²SCAN's lattice, which were held at the offset of that bicrystal's grains, and r²SCAN relaxed the 20 Å between them again, in a slab with about 7 Å or more of each. At 0.88 guests per nm², a learned potential proposed the guest's sites, r²SCAN relaxed 5 of them, and the lowest sound one was taken. Each denser cell starts from that site in a smaller repeat, with no new search, so it needn't be the lowest form at its coverage, and whether it would form wasn't calculated. Every cell was relaxed as a bicrystal with guests at one of its two boundaries, whose grains could part and slide, and then between perfect crystals as the clean one was. The guests are an ordered array, and not a random one. The dilute guest had no moment over 0.1 μB, so no cell has spin.", "tests": "On 15 ordered grain boundaries in 11 conductors, 25 Å of each crystal in the slab changed the resistance by at most 0.5%. Relaxing a region about 10 Å thicker around each of those boundaries changed its resistance by at most 2%. As a second code, SIESTA with TBtrans repeated 200 of our smaller ordered boundaries in PBEsol, on the same structures and by the same formula. Of those, 95 had a guest, and 183 were drawn at random. It gave no result on 2 more. Our DFT code's whole resistance differed from SIESTA's by a median 1.3%, and by at most 20%. In seven null tests, in which the guest was the host's own atom in a shaken supercell, the resistance came within 1.5% of the clean boundary's, and our margin for a real change is twice that. Without the refined run, what the guests add in the main method moved by a median 0.2% of the clean boundary's resistance, and by at most 3%, in 51 cells of 19 cases. A null test at copper's coherent twin was then 3.6% off, so without that run the margin is 7% at a boundary that reflects under a tenth.", "lab_check": "We found no usable measurement of what a known amount of an impurity adds to a boundary's resistance. On elemental metals' clean boundaries this method missed its lab check, as in earlier studies, since real polycrystals resisted up to several times as much.", "the_dilute_site": {"about": "In r²SCAN, PBEsol and RPBE, on r²SCAN's structures, scaled to each method's lattice, at a fixed length and at 0 K. A negative energy favours the boundary over the guest's lowest such site in the bulk. In 20 tests, twice the area moved such an energy by about 0.04 eV on average (3 to 6% of the mean size), and by 0.2 eV at most. The lab check above isn't of these energies.", "sort": "in place of Si", "distance_from_the_boundary's_plane_A": 1.11, "segregation_energy_eV": {"r²SCAN": -0.41, "PBEsol": -0.38, "RPBE": -0.35}}, "by_coverage": [{"guests_per_nm2": 0.88, "guests'_spacing_along_their_rows_and_between_those_A": [10.1, 11.3], "doubts": ["Some of these results are doubtful; see the notes after them."], "results": {"r²SCAN": {"specific_resistance_fOhm_m2": 1.55, "conductance_per_fOhm_m2": 0.3146, "perfect_crystal's_ballistic_conductance_per_fOhm_m2": 0.612, "percent_of_channels_reflected": 48.6, "program's_estimate_of_the_k_sum's_error_in_the_conductance_percent": 0.7}, "PBEsol": {"specific_resistance_fOhm_m2": 1.48, "conductance_per_fOhm_m2": 0.324, "perfect_crystal's_ballistic_conductance_per_fOhm_m2": 0.621, "percent_of_channels_reflected": 47.8, "program's_estimate_of_the_k_sum's_error_in_the_conductance_percent": 0.8}, "LAK": {"specific_resistance_fOhm_m2": 1.61, "conductance_per_fOhm_m2": 0.3072, "perfect_crystal's_ballistic_conductance_per_fOhm_m2": 0.607, "percent_of_channels_reflected": 49.4, "program's_estimate_of_the_k_sum's_error_in_the_conductance_percent": 0.7}}, "clean_boundary's_specific_resistance_fOhm_m2": {"r²SCAN": 1.55, "PBEsol": 1.47, "LAK": 1.63}, "added_resistance_fOhm_m2": {"r²SCAN": -0.01, "PBEsol": 0.01, "LAK": -0.02}, "added_as_percent_of_the_clean": {"r²SCAN": 0, "PBEsol": 0, "LAK": -1}, "agreement": "The change is within our margin of 3% in every method.", "in_r²SCAN": {"guest's_neighbours_within_1.25_times_its_shortest_bonds_A": {"Ni": [2.2, 2.26, 2.27, 2.29, 2.6], "Si": [2.2, 2.57]}, "widening_over_the_clean_boundary_A": -0.01, "grains'_slide_from_the_start_A": 0.0, "largest_change_in_a_distance_under_3.5_A_from_the_start_A": 0.03, "guest's_Bader_charge_e": "left out, as the program doubted its basins"}, "notes_on_the_results": {"doubts": ["In r²SCAN and PBEsol and LAK this cell or the clean one lacks the second, refined self-consistent run, so their difference is less sure."]}}, {"guests_per_nm2": 2.63, "guests'_spacing_along_their_rows_and_between_those_A": [6.1, 6.2], "doubts": ["Some of these results are doubtful; see the notes after them."], "results": {"r²SCAN": {"specific_resistance_fOhm_m2": 1.56, "conductance_per_fOhm_m2": 0.313, "perfect_crystal's_ballistic_conductance_per_fOhm_m2": 0.612, "percent_of_channels_reflected": 48.9, "program's_estimate_of_the_k_sum's_error_in_the_conductance_percent": 0.7}, "PBEsol": {"specific_resistance_fOhm_m2": 1.51, "conductance_per_fOhm_m2": 0.3208, "perfect_crystal's_ballistic_conductance_per_fOhm_m2": 0.621, "percent_of_channels_reflected": 48.3, "program's_estimate_of_the_k_sum's_error_in_the_conductance_percent": 0.7}, "LAK": {"specific_resistance_fOhm_m2": 1.61, "conductance_per_fOhm_m2": 0.3067, "perfect_crystal's_ballistic_conductance_per_fOhm_m2": 0.607, "percent_of_channels_reflected": 49.5, "program's_estimate_of_the_k_sum's_error_in_the_conductance_percent": 0.7}}, "clean_boundary's_specific_resistance_fOhm_m2": {"r²SCAN": 1.55, "PBEsol": 1.47, "LAK": 1.63}, "added_resistance_fOhm_m2": {"r²SCAN": 0.01, "PBEsol": 0.04, "LAK": -0.01}, "added_as_percent_of_the_clean": {"r²SCAN": 1, "PBEsol": 2, "LAK": -1}, "agreement": "The change is within our margin of 3% in every method.", "in_r²SCAN": {"guest's_neighbours_within_1.25_times_its_shortest_bonds_A": {"Ni": [2.2, 2.26, 2.28, 2.3, 2.59], "Si": [2.2, 2.59]}, "widening_over_the_clean_boundary_A": -0.02, "grains'_slide_from_the_start_A": 0.02, "largest_change_in_a_distance_under_3.5_A_from_the_start_A": 0.05, "guest's_Bader_charge_e": -0.8}, "notes_on_the_results": {"doubts": ["In r²SCAN and PBEsol and LAK this cell or the clean one lacks the second, refined self-consistent run, so their difference is less sure."]}}], "the_boundary": {"about": "In r²SCAN, for the clean boundary in the periodic bicrystal. A bond joins unlike atoms within 2.94 Å. An atom is disturbed if its neighbours lie, as a root mean square, over a tenth of the shortest bond from their places in either grain.", "lattice_constants_A": [5.111, 3.345, 5.569], "energy_J_m2": 0.748, "excess_volume_A3_per_A2": 0.21, "repeat's_area_A2": 38.1, "the_boundary's_plane_is": "a mirror", "disturbed_atoms_per_nm2": 36.8, "net_bonds_missing_per_nm2": 10.5, "shortest_distances_A": {"bicrystal": {"Ni–Ni": 2.59, "Ni–Si": 2.23, "Si–Si": 2.27}, "bulk": {"Ni–Ni": 2.64, "Ni–Si": 2.26, "Si–Si": 2.65}}}, "structure_at_2.63_guests_per_nm2": {"guest's_place_among_the_atoms_between_counted_from_0": 30, "repeat_in_the_plane_A": [[6.1081, 0.0, 0.0], [-1.8314, 6.2326, 0.0]], "lower_crystal": {"fills_the_heights_below_A": 2.605, "vectors_A": [[6.1081, 0.0, 0.0], [-1.8314, 6.2326, 0.0], [-1.8314, 1.2567, 2.5006]], "atoms_A": [["Ni", -0.74, -0.007, 2.471], ["Ni", 0.417, 3.718, 3.683], ["Ni", 2.556, 3.739, 5.239], ["Ni", 1.399, 0.013, 4.027], ["Si", -0.008, 3.221, 1.385], ["Si", -0.315, 1.541, 4.242], ["Si", 1.824, 0.511, 6.325], ["Si", 2.13, 2.191, 3.469]]}, "atoms_between_A": [["Ni", 4.39, 2.476, 2.735], ["Si", 2.134, 2.181, 3.469], ["Ni", 0.42, 3.709, 3.685], ["Si", 1.827, 5.475, 3.824], ["Si", 4.271, 4.472, 3.878], ["Ni", 1.404, 0.005, 4.029], ["Si", -0.312, 1.533, 4.243], ["Ni", 3.543, 1.237, 4.972], ["Ni", 2.561, 3.728, 5.238], ["Si", 0.302, 3.437, 5.968], ["Ni", -1.411, 4.961, 6.175], ["Si", 1.825, 0.496, 6.321], ["Si", 2.444, 5.721, 6.403], ["Ni", 5.672, 1.26, 6.533], ["Si", 3.964, 2.786, 6.743], ["Ni", 1.706, 2.492, 7.464], ["Ni", 0.716, 4.979, 7.736], ["Si", 4.57, 4.686, 8.462], ["Ni", 4.686, -0.013, 8.721], ["Si", -0.005, 1.749, 8.834], ["Si", 2.45, 0.761, 8.867], ["Ni", 3.859, 2.521, 9.035], ["Si", 2.141, 4.039, 9.21], ["Ni", -0.164, 3.722, 10.017], ["Ni", -1.086, 6.209, 10.227], ["Si", 2.784, 5.872, 11.041], ["Ni", 2.845, 1.149, 11.155], ["Si", 0.613, 1.954, 11.377], ["Si", 4.234, 2.949, 11.414], ["Ni", 2.022, 3.7, 11.437], ["P", 0.336, 5.252, 11.599], ["Ni", 5.044, 1.19, 12.701], ["Ni", 4.132, 4.886, 12.705], ["Si", 0.378, 5.214, 13.799], ["Si", 4.296, 2.957, 14.003], ["Ni", 2.085, 3.653, 14.008], ["Si", 0.642, 1.943, 14.019], ["Ni", 2.866, 1.164, 14.258], ["Si", 2.77, 5.855, 14.357], ["Ni", -1.112, 6.191, 15.16], ["Ni", -0.145, 3.688, 15.426], ["Si", 2.136, 4.031, 16.204], ["Ni", 3.849, 2.511, 16.367], ["Si", 2.447, 0.73, 16.503], ["Si", -0.01, 1.715, 16.573], ["Ni", 2.854, 6.203, 16.694], ["Si", 4.575, 4.674, 16.934], ["Ni", 0.718, 4.962, 17.675], ["Ni", 1.703, 2.468, 17.934], ["Si", 3.963, 2.769, 18.653], ["Ni", 5.672, 1.241, 18.874], ["Si", 2.444, 5.706, 19.004], ["Si", 1.823, 0.477, 19.076], ["Ni", -1.411, 4.943, 19.227], ["Si", 0.299, 3.414, 19.435], ["Ni", 2.558, 3.712, 20.161], ["Ni", 3.536, 1.223, 20.425], ["Si", -0.318, 1.516, 21.161], ["Ni", 1.399, -0.011, 21.372], ["Si", 4.267, 4.456, 21.522], ["Si", 1.822, 5.461, 21.577], ["Ni", 0.416, 3.693, 21.717], ["Si", 2.129, 2.166, 21.93], ["Ni", 4.384, 2.461, 22.666]], "upper_crystal": {"fills_the_heights_above_A": 22.796, "vectors_A": [[-6.1081, 0.0, 0.0], [1.8314, -6.2326, 0.0], [1.8314, -1.2567, 2.5006]], "atoms_A": [["Ni", 4.996, 6.236, 15.161], ["Ni", 3.839, 2.511, 16.373], ["Ni", 1.701, 2.49, 17.929], ["Ni", 2.858, 6.216, 16.717], ["Si", 4.264, 3.008, 14.074], ["Si", 4.571, 4.689, 16.931], ["Si", 2.433, 5.719, 19.015], ["Si", 2.126, 4.038, 16.158]]}}, "run_times": ["r²SCAN relaxation between two leads, in our DFT code (110 atoms): 18 s on one H200.", "r²SCAN relaxation of a bicrystal and its third vector, in our DFT code, 4 runs (80 to 240 atoms): 51 to 224 s each on 32 vCPUs (AMD EPYC, AMD EPYC 9755).", "r²SCAN relaxation between two leads, in our DFT code, 2 runs (110 to 330 atoms): 115 to 1,290 s each on 32 vCPUs (AMD EPYC, Intel Xeon).", "r²SCAN transmission in our DFT code (480 atoms): 680 s on one H100.", "PBEsol transmission in our DFT code (480 atoms): 492 s on one H100.", "LAK transmission in our DFT code (480 atoms): 1,751 s on one H100.", "r²SCAN transmission in our DFT code, 2 runs (160 atoms): 1,629 to 1,984 s each on 32 vCPUs (AMD EPYC, AMD EPYC 9755).", "PBEsol transmission in our DFT code, 2 runs (160 atoms): 1,133 to 1,811 s each on 32 vCPUs (Intel Xeon).", "LAK transmission in our DFT code, 2 runs (160 atoms): 2,684 to 3,006 s each on 32 vCPUs (AMD EPYC, AMD EPYC 9755)."]}